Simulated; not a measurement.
{"formula": "Pd6As", "space_group": "P4/mmm", "property": "Bader charges", "method": {"name": "r²SCAN, with Bader's analysis of the density", "program": "our DFT code", "known_error": "In our tests on over 100 crystals, our DFT code's and VASP's mean charges of an element differed by 0.01 e in the median, and by about 0.3 e at most, in perchlorates, where our DFT code's match a calculation with all the electrons."}, "notes": ["Sites are numbered by element in the order of the structure's list, and are given only where an element's atoms differ by 0.05 e or more.", "A Bader charge is not an oxidation state: in a salt it's usually smaller, and in an alloy it also counts how the atoms share the space.", "Our own script averages the atoms' charges, and gives any maximum of the density on a bond between two like atoms of a non-metal or metalloid to those atoms.", "Electrons between the atoms, as in an electride, count as an atom's unless the density has a maximum there."], "caution": "The crystal's structure or ground state is in some doubt; see the notes after the results.", "structure": {"cell": {"a": 3.958, "c": 6.98}, "sites": [["Pd", "1a", 0, 0, 0], ["Pd", "1c", 0.5, 0.5, 0], ["Pd", "4i", 0, 0.5, 0.2871], ["As", "1b", 0, 0, 0.5]], "relaxed_in": "r²SCAN", "starting_structure": "a calculated one from the Alexandria database"}, "values": {"mean_charges_e": {"Pd": -0.05, "As": 0.3}, "charges_of_unlike_sites_e": {"Pd1": -0.09, "Pd2": -0.03, "Pd3": -0.05}, "mean_basin_volumes_Å3": {"Pd": 16.0, "As": 13.5}}, "ground_state": {"method": "r²SCAN", "program": "our DFT code", "energy_above_hull_meV_per_atom": 9, "magnetic_order": "none"}, "notes_on_the_results": {"notes": ["The remaining notes are on the crystal's structure and ground state.", "Learned potentials relaxed some other structures of this formula and put them higher, and DFT didn't calculate them, so one may still be lower."]}, "run_times": {"this_property": ["Our DFT code, r²SCAN single point with Bader charges (7 atoms, 810 k-points): 18 s on 4 vCPUs (AMD EPYC)."]}}